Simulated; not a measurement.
{"material": "amorphous La₁O₁.₂₉N₀.₁₄ on 4H-SiC", "family": "amorphous insulators on GaN and silicon carbide", "design": {"channel": "4H-SiC", "host": "La", "guest": "La", "share": 0.1, "nitrogen": 0.1}, "what": "one cell of amorphous La₁O₁.₂₉N₀.₁₄", "formula": "La37N5O48", "method": "Quenched from the melt with the learned potential PET-MAD, which also gave the vibrations, and relaxed with its cell in r²SCAN (our DFT code). The gap with vibrations is from one snapshot, so its difference from the gap at rest is noisy. A gap is at Γ. It passes over one filled level for every 20 anions, and up to as many empty ones that are spread over fewer than ten atoms. The optical permittivity is from r²SCAN in VASP.", "check_against_measurements": {"summary": "Barriers for holes were compared with 18 photoemission values from three groups, mostly of simple oxides on GaN. A change of insulator within one group's values was 0.63 eV off, against 1.03 eV for predicting no change, but among the metal oxides alone it was hardly better than predicting no change. Barriers for electrons failed the same check (1.6 eV off, no better than no change), and oxynitrides, the interface's own dipole and the other properties are unchecked.", "properties": {"barrier for holes": {"bar": "missed, with an error in a change of 0.63 eV, where 0.5 was allowed and predicting no change gives 1.03", "least_change_taken_as_resolved": "0.65 eV"}}, "failed": {"barrier for electrons": "an error in a change of 1.63 eV, against a bar of 0.50 and 1.60 for predicting no change"}}, "known_limit": "Against 12 measured cases on GaN and SiC, ten of this method's conduction edges were within about 0.8 eV, as often high as low. MgO's was about 3 eV too low, and that of an oxide of Al and Ti 1.5 eV too high. So a change in the barrier for electrons between insulators was no better than predicting none.", "caveats": ["By our own rule, a cell is partly crystallised if its cations' strongest Bragg peak is over half a perfect crystal's. Glassy ones have 0.15 to 0.4 of it, and some lie between.", "The hybrid's gaps of these glasses can miss those of real films by about 2 eV either way. Silica's is 9.9 eV against a measured 8.9 (Afanas'ev and Stesmans, 2000), and MgO's barriers on GaN are 2.3 eV for holes and 0.1 for electrons, against a measured 1.2 and 2.8 (Supardan and colleagues, 2019)."], "quench_ps": 13.8, "partly_crystallised": true, "density_g_cm3": 5.651, "optical_permittivity_zz": 4.238, "gap_ev": {"r2scan": 2.136, "hse06": 2.889, "dielectric_dependent_pbe0": 3.506, "dielectric_dependent_pbe0_with_vibrations": 3.386}, "cations": {"La": {"anions_around": 5.541, "median_bond_angstrom": 2.439}}, "largest_force_left_ev_angstrom": 0.012, "structure_from_learned_potential": {"lattice_angstrom": [[12.034, 0.0, 0.0], [0.0, 12.034, 0.0], [0.0, 0.0, 12.034]], "sites_fractional": [["La", 0.8625, 0.1882, 0.2941], ["La", 0.9878, 0.4156, 0.0657], ["La", 0.0386, 0.9124, 0.2766], ["La", 0.6259, 0.8211, 0.9167], ["O", 0.7996, 0.7596, 0.6055], ["La", 0.0213, 0.0716, 0.5724], ["La", 0.927, 0.6372, 0.5242], ["La", 0.5543, 0.2053, 0.4964], ["O", 0.1936, 0.3522, 0.5767], ["La", 0.7369, 0.9246, 0.5089], ["O", 0.5318, 0.9491, 0.0324], ["O", 0.9372, 0.482, 0.6591], ["La", 0.1189, 0.3097, 0.3892], ["La", 0.4535, 0.9246, 0.6326], ["N", 0.7652, 0.5375, 0.4856], ["O", 0.9899, 0.0729, 0.1778], ["O", 0.385, 0.0947, 0.5347], ["La", 0.8277, 0.3534, 0.5497], ["O", 0.4425, 0.3221, 0.6139], ["O", 0.3693, 0.2755, 0.834], ["La", 0.2806, 0.3788, 0.9595], ["O", 0.2966, 0.5121, 0.7923], ["La", 0.2012, 0.9416, 0.8345], ["O", 0.2304, 0.7618, 0.9501], ["O", 0.4824, 0.6976, 0.9933], ["La", 0.8306, 0.5321, 0.8277], ["La", 0.8849, 0.0211, 0.0177], ["O", 0.2103, 0.9473, 0.2118], ["La", 0.4697, 0.7415, 0.3623], ["La", 0.8191, 0.7465, 0.2526], ["O", 0.2905, 0.8124, 0.708], ["La", 0.1213, 0.5152, 0.7022], ["O", 0.1193, 0.2967, 0.0022], ["La", 0.3706, 0.6835, 0.8321], ["O", 0.633, 0.534, 0.7852], ["O", 0.7457, 0.1278, 0.1368], ["La", 0.4367, 0.1128, 0.9424], ["La", 0.633, 0.6495, 0.61], ["O", 0.504, 0.5858, 0.4789], ["La", 0.353, 0.4607, 0.5048], ["O", 0.3099, 0.7047, 0.2463], ["O", 0.1417, 0.0807, 0.7129], ["O", 0.8626, 0.0005, 0.6511], ["O", 0.1774, 0.5964, 0.5119], ["O", 0.488, 0.3667, 0.4008], ["O", 0.5349, 0.7822, 0.7565], ["N", 0.3437, 0.2343, 0.067], ["O", 0.3752, 0.0357, 0.7758], ["O", 0.6199, 0.0444, 0.6066], ["O", 0.7221, 0.2911, 0.3937], ["La", 0.6389, 0.4705, 0.3463], ["La", 0.3249, 0.0182, 0.3649], ["O", 0.7589, 0.9537, 0.8738], ["La", 0.8949, 0.8402, 0.7634], ["O", 0.0197, 0.5383, 0.8895], ["O", 0.6843, 0.2835, 0.6579], ["O", 0.2767, 0.0057, 0.997], ["La", 0.3471, 0.8444, 0.1003], ["O", 0.0142, 0.9062, 0.9039], ["O", 0.0382, 0.72, 0.681], ["N", 0.5718, 0.4051, 0.1421], ["La", 0.2929, 0.1985, 0.673], ["O", 0.8078, 0.7103, 0.8877], ["O", 0.9821, 0.3328, 0.2418], ["O", 0.602, 0.2161, 0.8804], ["O", 0.2621, 0.4375, 0.3271], ["O", 0.3498, 0.8481, 0.4743], ["O", 0.497, 0.1319, 0.3137], ["O", 0.9966, 0.723, 0.357], ["O", 0.8421, 0.1816, 0.9186], ["La", 0.1649, 0.6039, 0.2922], ["La", 0.6083, 0.0075, 0.2121], ["O", 0.6523, 0.6464, 0.2277], ["O", 0.9374, 0.819, 0.1225], ["N", 0.7718, 0.923, 0.311], ["La", 0.6173, 0.5619, 0.0588], ["La", 0.7026, 0.2778, 0.0302], ["La", 0.179, 0.1341, 0.1128], ["La", 0.539, 0.3643, 0.7665], ["La", 0.4106, 0.2996, 0.2369], ["N", 0.9576, 0.2178, 0.4658], ["O", 0.5837, 0.8134, 0.5086], ["O", 0.2344, 0.1865, 0.2997], ["O", 0.1154, 0.9491, 0.4545], ["La", 0.0438, 0.7138, 0.9889], ["O", 0.0712, 0.5776, 0.1269], ["O", 0.4536, 0.9017, 0.2591], ["La", 0.1829, 0.7871, 0.5516], ["La", 0.7356, 0.1188, 0.764], ["O", 0.7936, 0.4538, 0.0026]]}, "structure_after_r2scan": {"lattice_angstrom": [[11.92, 0.39, 0.299], [0.39, 12.093, -0.1], [0.299, -0.1, 12.206]], "sites_fractional": [["La", 0.865, 0.1921, 0.2917], ["La", 0.9829, 0.425, 0.0712], ["La", 0.038, 0.9103, 0.273], ["La", 0.6239, 0.823, 0.9101], ["O", 0.8044, 0.7519, 0.6067], ["La", 0.0204, 0.0724, 0.5733], ["La", 0.9351, 0.6279, 0.5195], ["La", 0.5544, 0.2028, 0.497], ["O", 0.1888, 0.3581, 0.5795], ["La", 0.743, 0.9162, 0.5088], ["O", 0.5293, 0.9549, 0.0353], ["O", 0.9357, 0.4789, 0.6603], ["La", 0.1125, 0.32, 0.3946], ["La", 0.4512, 0.9257, 0.6302], ["N", 0.7745, 0.534, 0.4797], ["O", 0.9886, 0.0679, 0.1698], ["O", 0.3823, 0.0962, 0.5363], ["La", 0.823, 0.3535, 0.5541], ["O", 0.4377, 0.3206, 0.6156], ["O", 0.3572, 0.279, 0.8367], ["La", 0.2683, 0.3871, 0.9684], ["O", 0.3034, 0.5201, 0.7894], ["La", 0.2007, 0.9512, 0.8403], ["O", 0.2371, 0.7712, 0.954], ["O", 0.4848, 0.7052, 0.9901], ["La", 0.8265, 0.5306, 0.8295], ["La", 0.8843, 0.0188, 0.0127], ["O", 0.2123, 0.9563, 0.2197], ["La", 0.4775, 0.7417, 0.3611], ["La", 0.8245, 0.7405, 0.2509], ["O", 0.2883, 0.8154, 0.7112], ["La", 0.1198, 0.5159, 0.7084], ["O", 0.1108, 0.2983, 0.0037], ["La", 0.3767, 0.6864, 0.8306], ["O", 0.6338, 0.5275, 0.7715], ["O", 0.7429, 0.1322, 0.1371], ["La", 0.4304, 0.1187, 0.9417], ["La", 0.6357, 0.6483, 0.6062], ["O", 0.5041, 0.584, 0.4818], ["La", 0.3501, 0.4627, 0.5056], ["O", 0.3219, 0.7062, 0.243], ["O", 0.1404, 0.0799, 0.7083], ["O", 0.8647, 0.9927, 0.648], ["O", 0.1825, 0.6021, 0.4996], ["O", 0.4876, 0.3639, 0.4006], ["O", 0.536, 0.7838, 0.7523], ["N", 0.3391, 0.2474, 0.0727], ["O", 0.3736, 0.0395, 0.7787], ["O", 0.6196, 0.0392, 0.6065], ["O", 0.7214, 0.29, 0.4015], ["La", 0.6381, 0.4666, 0.3504], ["La", 0.3266, 0.0212, 0.3676], ["O", 0.7566, 0.9533, 0.8728], ["La", 0.8954, 0.8332, 0.7614], ["O", 0.0192, 0.5343, 0.888], ["O", 0.6791, 0.2761, 0.6569], ["O", 0.2707, 0.0172, 0.0008], ["La", 0.3527, 0.8516, 0.1023], ["O", 0.0133, 0.8966, 0.8959], ["O", 0.0424, 0.7055, 0.6819], ["N", 0.5716, 0.4105, 0.1509], ["La", 0.2873, 0.2028, 0.6772], ["O", 0.8008, 0.7102, 0.8857], ["O", 0.9838, 0.3299, 0.2382], ["O", 0.5951, 0.2245, 0.8828], ["O", 0.264, 0.4357, 0.3279], ["O", 0.3493, 0.8532, 0.4763], ["O", 0.4976, 0.1296, 0.315], ["O", 0.9936, 0.711, 0.3487], ["O", 0.8379, 0.1717, 0.9132], ["La", 0.1784, 0.6051, 0.2819], ["La", 0.6112, 0.0054, 0.2097], ["O", 0.6499, 0.6478, 0.2376], ["O", 0.9527, 0.8074, 0.1215], ["N", 0.7769, 0.917, 0.3102], ["La", 0.6114, 0.5674, 0.0732], ["La", 0.6985, 0.2793, 0.0275], ["La", 0.173, 0.1461, 0.1251], ["La", 0.5274, 0.3681, 0.7654], ["La", 0.4105, 0.3023, 0.2397], ["N", 0.959, 0.2161, 0.4609], ["O", 0.5896, 0.8108, 0.5039], ["O", 0.2309, 0.1914, 0.3084], ["O", 0.0966, 0.9345, 0.4562], ["La", 0.0571, 0.7099, 0.9823], ["O", 0.1042, 0.5614, 0.1111], ["O", 0.459, 0.9013, 0.2591], ["La", 0.1868, 0.7859, 0.5552], ["La", 0.7298, 0.114, 0.763], ["O", 0.7886, 0.4545, 0.0052]]}, "run_times": ["r²SCAN and HSE06 on the channel's crystal in our DFT code (8 atoms): 8 s on 16 vCPUs (Intel Xeon).", "melt, quench and vibrations of the glass with PET-MAD, 6 runs (90 atoms): 1,530 to 3,086 s each on 4 vCPUs (AMD EPYC).", "r²SCAN relaxation of the glass in our DFT code, 6 runs (90 atoms): 169 to 448 s each on 16 vCPUs (AMD EPYC, Intel Xeon).", "levels of the glass in our DFT code, once with HSE06 and twice with dielectric-dependent PBE0, 6 runs (90 atoms): 265 to 980 s each on 16 vCPUs (AMD EPYC, Intel Xeon).", "melt and quench of the insulator on the channel with PET-MAD, 10 runs (262 atoms): 1,226 to 5,669 s each on 16 vCPUs (AMD EPYC, Intel Xeon).", "r²SCAN relaxation of the stack in our DFT code, 10 runs (358 atoms): 245 to 482 s each on 16 vCPUs (AMD EPYC, Intel Xeon)."]}